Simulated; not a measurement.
{"formula": "LaCoCuGa2", "space_group": "P4/nmm", "property": "plasma frequency and Fermi velocity", "method": {"name": "r²SCAN", "program": "The DFT code and BoltzTraP2 26.3.1", "known_error": "In our tests on 28 metals, its plasma frequencies missed the measured ones by 13% in the median and were mostly too high, most of all in the magnets Fe and FeSn, at 1.7 and 2.6 times the measured."}, "notes": ["BoltzTraP2 interpolated the bands from 180 irreducible k-points. The sums over the Fermi surface are at 300 K, without spin–orbit coupling. The plasma frequency is Drude's, unscreened. All electrons are taken to have one mean free path λ, which isn't calculated. Correlations that make electrons heavier are left out.", "These are the figures of the magnetic order that is given, and can change much with that order.", "The remaining notes are on the crystal's structure and ground state.", "r²SCAN puts the magnetic metals Cr, Fe and Co too low in energy beside many of their compounds, so one that has been made can seem unstable, most of all where that element is among its competing phases.", "r²SCAN can give a metal moments that are too large, or that the real one lacks, and can choose the wrong order."], "values": {"plasma_frequency_eV": 2.77, "rms_fermi_velocity_1e5_m_per_s": 3.34, "resistivity_times_mean_free_path_1e-16_ohm_m2": 22.7, "lowest_plasma_frequency_eV": 1.04, "highest_plasma_frequency_eV": 3.31, "resistivity_times_mean_free_path_along_best_axis_1e-16_ohm_m2": 16.0, "resistivity_times_mean_free_path_along_worst_axis_1e-16_ohm_m2": 132}, "structure": {"origin_choice": 2, "cell": {"a": 4.386, "c": 9.345}, "sites": [["La", "2c", 0.25, 0.25, 0.2403], ["Co", "2c", 0.25, 0.25, 0.6068], ["Cu", "2a", 0.75, 0.25, 0], ["Ga", "2b", 0.75, 0.25, 0.5], ["Ga", "2c", 0.25, 0.25, 0.8614]], "relaxed_in": "r²SCAN", "starting_structure": "a calculated one from the Open Quantum Materials Database"}, "ground_state": {"method": "r²SCAN", "program": "dft", "energy_above_hull_meV_per_atom": 124, "magnetic_order": "antiferromagnetic"}, "notes_on_the_results": {"notes": ["The plasma frequency is 3.31 eV in the ab plane and 1.04 along c, with a root mean square of 2.77. On their own k-mesh, these sums have 0.47 states per eV and atom at the Fermi level.", "The resistivity times λ is 16.0 × 10⁻¹⁶ Ω m² in the ab plane and 132 along c, with a harmonic mean of 22.7."]}, "run_times": {"this_property": ["r²SCAN single point with band energies, 5 runs (20 atoms, 256 k-points, spin-polarised): from 34 s (bands at 40 k-points) to 2.5 min (bands at 320 k-points) on 16 vCPUs (AMD EPYC), summing to 7.3 min.", "BoltzTraP2, band interpolation and Boltzmann transport, 3 runs (20 atoms, 36 bands): from 4 s (40 irreducible k-points) to 6 s (180 irreducible k-points) on 4 vCPUs (Intel Xeon), summing to 15 s.", "Together these used 2.0 vCPU-hours."]}}